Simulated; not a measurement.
{"property": "core-level binding energies and their shifts (XPS)", "surface": "hydroxylated monoclinic HfO₂(-111), with 2.3 terminal OH, 2.3 bridging OH and 2.3 H₂O per nm²", "species": "What this step leaves on the surface.", "step": "First ligand exchange, on hydroxylated monoclinic HfO₂(-111), with 2.3 terminal OH, 2.3 bridging OH and 2.3 H₂O per nm²: ZnEt₂ binds at O–H and loses Et as C₂H₆", "equation": "O–H* + ZnEt₂ → O–ZnEt* + C₂H₆", "notation": "A star marks what is bound to the surface. Et is ethyl.", "molecules": ["ZnEt₂, diethylzinc (DEZ)", "C₂H₆, ethane"], "structure_from": "r²SCAN+rVV10 in our DFT code relaxed it, after a search with a learned potential. In that functional the step's energy is -2.01 eV, where a negative one is downhill. That doesn't show that the step occurs, and the product may have lower forms.", "series": ["Core levels after a step on several surfaces: ZnEt₂ binds at X–H and loses Et as C₂H₆, changing the surface"], "slab": "The slab was cut from the bulk crystal, with 3 trilayers, of which the lowest is held. Water was partly split on it, at places that were sought with the learned potential PET-MAD and ranked in r²SCAN+rVV10. Its back has the same ending, which is held too. Here its cell has 84 O, 36 Hf, 28 H, Zn and 2 C in all, on 1.31 nm², which makes 0.76 of the added species per nm².", "definition": "A binding energy is the energy that takes one electron out of that atom's core shell, with the other electrons relaxed and the nuclei held, as in the main line of an X-ray photoelectron spectrum (XPS). It counts from the clean face's vacuum level, with the substrate's own lines held where they are on the clean face, as spectra are aligned in practice. A measured spectrum counts from the sample's Fermi level, and so lies several eV lower, so it's the distances between the lines here, the substrate's included, that compare with one. A shift is this line less the other, so that a positive one is a higher binding energy. Its initial-state part is the change in the depth of the shell's Kohn–Sham level without a hole, and its final-state part is the rest, which is negative where the hole is better screened. Satellites, multiplets and vibrations are left out.", "method": "Plane-wave PAW DFT in VASP 6.6.1, in r²SCAN, HSE06 and PBEsol, all on that one structure, with a cutoff of 450 eV, real-space projectors, Gaussian smearing of 0.05 eV, the Γ point, and the Coulomb kernel cut off across the vacuum. The PAW files are O, Hf_sv_GW, H, Zn and C. Each energy is the difference of two self-consistent total energies, with and without the hole (ΔSCF). The hole is spherical and has no spin, and the rest of the core is frozen. The runs have no spin. The electron leaves the slab. Our own classical correction turns the thin slab, with a hole in every cell, into a thick solid with one hole. It treats the hole as a charge in a layered dielectric (after Komsa and Pasquarello, Phys. Rev. Lett. 110, 095505, 2013), whose permittivity is the slab's own answer to a field in r²SCAN. With a hole the bands' fillings are held, with few or no empty bands, so VASP's warnings of too few bands and of their order are expected. The energy is minimised until a step gains under 3 meV, or for at most 16 steps (twice, if those still gain over 30), in PBEsol from the ground state's orbitals, and then in each other functional from the last one's. That aims at the state which grows out of the ground state, though where the hole pulls an empty level down, electrons can drift into it. Charges are Bader's, from critic2, and count the hole's own. They're only a rough guide to a shift, since a hole makes its atom's basin swell, and the border between two atoms of one element moves easily. So a species' gain of Bader electrons overstates what the hole draws from the slab, most of all where its atom is bonded to the surface. A bond here is a distance within about 0.4 Å of the sum of two covalent radii.", "scale": "The calculation gives only differences, so each functional is made to match one measured line of each element, which no shift depends on: Zn 2p3/2 at 1021.8 eV from the Fermi level in zinc (as given by the X-Ray Data Booklet), with HSE06 made to match r²SCAN on ZnMe2 gas instead; C 1s at 290.84 eV in CH4 gas (as given by Wang and Chong, 2025); O 1s at 539.9 eV in H2O gas (as given by Ozaki et al., 2016); Hf 4f7/2 at 14.2 eV from the Fermi level in hafnium (as given by the X-Ray Data Booklet), with HSE06 made to match r²SCAN on HfCl4 gas instead. ", "known_errors": "Our lab check was on OH, water and small molecules on oxides, half of them on TiO₂. r²SCAN missed 14 measured shifts between two lines of one element in one sample by 0.30 eV on average, or 11% of their mean size (HSE06 by 0.31 eV and PBEsol by 0.29 eV), and by 1.1 at most, and had the right sign in 14 of the 14 of 0.2 eV or more. It missed 4 distances between lines of unlike elements by 0.34 eV on average, or 0.16% (HSE06 by 0.26 eV and PBEsol by 0.53 eV), and by 0.5 at most. That met our own marks. It had no case like this one, with such a species on this sort of substrate, so these values' errors may be larger. The scale of Zn and Hf is set in a metallic crystal, and carries over to other materials less well. On such scales r²SCAN's binding energies of gases were off from measurements by -0.1 to +0.1 eV for Sn, -1.2 to -0.3 eV for Ti, -1.1 to -0.3 eV for Cr, +0.3 to +0.4 eV for Fe and +0.2 to +0.9 eV for Co (at most 0.3%), and no other element was tested. A distance between such a line and another element's has that error too, and shifts between like compounds should be surer. On the molecules by which we chose the PAW files, r²SCAN's shifts differed on average from those of all-electron PySCF, whose whole core relaxes, by 0.14 eV for Zn (6%; 3 molecules; 0.29 eV in the final-state part alone), 0.05 eV for C (1%; 10 molecules; 0.03 eV in the final-state part alone), 0.03 eV for O (2%; 8 molecules; 0.05 eV in the final-state part alone) and 0.04 eV for Hf (2%; 3 molecules; 0.25 eV in the final-state part alone). In tests on a few insulators and semiconductors, a line moved by 0.03 eV on average and 0.16 at most with the holes twice as far apart, at the same coverage (21 holes, in PBEsol); by 0.03 eV on average and 0.10 at most with a thicker slab (9 holes, in PBEsol); by 0.01 eV on average and 0.08 at most with a finer k-mesh (15 holes, in PBEsol); by 0.03 eV on average and 0.13 at most with a cutoff of 600 eV and exact projectors (9 holes, in r²SCAN). Between our thin slabs of one compound, the distance of the substrate's own lines from each other varies by up to about 0.4 eV (0.7 in SrTiO₃). No shift of a surface species from a free molecule was checked against measurements, and such a one also has the error of the face's vacuum level. The lines are for this coverage, and include the field of the species in the other cells. In three PBEsol tests outside metals, a quarter of the coverage moved a line by 0.14 to 0.37 eV, or 14 to 27% of the species' change to the vacuum level. A line also depends on its structure: bonds 0.02 Å shorter moved one molecule's Hf 4f by 0.22 eV.", "substrate": {"about": "Its own lines are of a hole on one atom near the clean slab's middle, which is only 5 Å under its outermost atoms, moved by their initial-state shifts to the mean of that element's atoms there.", "binding_energy_eV": {"Hf 4f7/2": {"r²SCAN": 20.85, "HSE06": 20.83, "PBEsol": 20.5}, "O 1s": {"r²SCAN": 534.74, "HSE06": 534.72, "PBEsol": 534.89}}, "standard_deviation_of_those_atoms'_levels_in_r²SCAN_eV": {"Hf": 0.04, "O": 0.27}, "electronic_permittivity_in_the_slab's_middle_in_r²SCAN": 4.5, "change_of_the_vacuum_level_from_the_clean_face's_in_r²SCAN_eV": 0.06}, "lines": [{"line": "Zn 2p3/2", "atom": "Zn1", "which_is": "Zn in C2H5Zn, bonded to C, and to 3 O of the surface", "atoms_like_it_with_itself": 1, "bond_lengths_ang": {"C": [1.96], "surface O": [1.96, 1.97, 2.27]}, "height_over_the_clean_face's_outermost_heavy_atom_ang": 0.4, "binding_energy_eV": {"r²SCAN": 1026.21, "HSE06": 1026.26, "PBEsol": 1026.13}, "shifts": [{"from": "free ZnEt2's Zn bonded to 2 C", "eV": {"r²SCAN": -2.21, "HSE06": -2.15, "PBEsol": -2.24}, "initial-state_part_in_r²SCAN_eV": -1.28, "final-state_part_in_r²SCAN_eV": -0.93}], "in_r²SCAN": {"bader_charge_without_and_with_the_hole_e": [1.06, 1.64], "species'_gain_of_bader_electrons_with_the_hole": 0.25, "correction_for_the_hole's_images_already_included_eV": 2.66}}, {"line": "C 1s", "atom": "C2", "which_is": "C in C2H5Zn, bonded to 2 H, C and Zn", "atoms_like_it_with_itself": 1, "bond_lengths_ang": {"H": [1.1, 1.1], "C": [1.53], "Zn": [1.96]}, "height_over_the_clean_face's_outermost_heavy_atom_ang": 1.6, "binding_energy_eV": {"r²SCAN": 288.53, "HSE06": 288.54, "PBEsol": 288.66}, "shifts": [{"from": "free ZnEt2's C bonded to 2 H, C and Zn", "eV": {"r²SCAN": -0.93, "HSE06": -0.93, "PBEsol": -0.95}, "initial-state_part_in_r²SCAN_eV": 0.14, "final-state_part_in_r²SCAN_eV": -1.07}], "in_r²SCAN": {"bader_charge_without_and_with_the_hole_e": [-0.29, -1.12], "species'_gain_of_bader_electrons_with_the_hole": 0.19, "correction_for_the_hole's_images_already_included_eV": 2.86}}, {"line": "C 1s", "atom": "C3", "which_is": "C in C2H5Zn, bonded to 3 H and C", "atoms_like_it_with_itself": 1, "bond_lengths_ang": {"H": [1.09, 1.1, 1.1], "C": [1.53]}, "height_over_the_clean_face's_outermost_heavy_atom_ang": 1.3, "binding_energy_eV": {"r²SCAN": 289.45, "HSE06": 289.48, "PBEsol": 289.44}, "shifts": [{"from": "free ZnEt2's C bonded to 3 H and C", "eV": {"r²SCAN": -0.91, "HSE06": -0.89, "PBEsol": -0.97}, "initial-state_part_in_r²SCAN_eV": 0.34, "final-state_part_in_r²SCAN_eV": -1.25}], "in_r²SCAN": {"bader_charge_without_and_with_the_hole_e": [0.02, -1.09], "species'_gain_of_bader_electrons_with_the_hole": 0.14, "correction_for_the_hole's_images_already_included_eV": 2.82}}, {"line": "O 1s", "atom": "O4", "which_is": "surface O bonded to H and Hf, and to Zn of the species", "atoms_like_it_with_itself": 1, "bond_lengths_ang": {"H": [0.96], "Hf": [2.12], "species Zn": [1.96]}, "height_over_the_clean_face's_outermost_heavy_atom_ang": 0.0, "binding_energy_eV": {"r²SCAN": 536.0, "HSE06": 535.97, "PBEsol": 536.03}, "shifts": [{"from": "the substrate's own line", "eV": {"r²SCAN": 1.26, "HSE06": 1.24, "PBEsol": 1.15}, "initial-state_part_in_r²SCAN_eV": 0.15, "final-state_part_in_r²SCAN_eV": 1.11}], "in_r²SCAN": {"bader_charge_without_and_with_the_hole_e": [-1.31, -0.84], "correction_for_the_hole's_images_already_included_eV": 2.57}}, {"line": "O 1s", "atom": "O5", "which_is": "surface O bonded to H and Hf, and to Zn of the species", "atoms_like_it_with_itself": 1, "bond_lengths_ang": {"H": [0.96], "Hf": [2.13], "species Zn": [1.97]}, "height_over_the_clean_face's_outermost_heavy_atom_ang": -0.2, "binding_energy_eV": {"r²SCAN": 536.32, "HSE06": 536.3, "PBEsol": 536.32}, "shifts": [{"from": "the substrate's own line", "eV": {"r²SCAN": 1.58, "HSE06": 1.57, "PBEsol": 1.44}, "initial-state_part_in_r²SCAN_eV": 0.58, "final-state_part_in_r²SCAN_eV": 1.0}], "in_r²SCAN": {"bader_charge_without_and_with_the_hole_e": [-1.29, -0.85], "correction_for_the_hole's_images_already_included_eV": 2.55}}, {"line": "O 1s", "atom": "O6", "which_is": "surface O bonded to 3 Hf, and to Zn of the species", "atoms_like_it_with_itself": 1, "bond_lengths_ang": {"Hf": [2.09, 2.11, 2.26], "species Zn": [2.27]}, "height_over_the_clean_face's_outermost_heavy_atom_ang": -1.9, "binding_energy_eV": {"r²SCAN": 534.51, "HSE06": 534.52, "PBEsol": 534.66}, "shifts": [{"from": "the substrate's own line", "eV": {"r²SCAN": -0.23, "HSE06": -0.21, "PBEsol": -0.22}, "initial-state_part_in_r²SCAN_eV": -0.24, "final-state_part_in_r²SCAN_eV": 0.01}], "in_r²SCAN": {"bader_charge_without_and_with_the_hole_e": [-1.33, -0.82], "correction_for_the_hole's_images_already_included_eV": 2.41}}], "agreement_of_the_functionals": {"shifts_whose_sign_they_agree_on": 6, "shifts_whose_sign_they_disagree_on": 0, "their_mean_span": "0.08 eV, or 7% of the shifts' mean size"}, "clean_face's_top_atoms'_binding_energies_in_r²SCAN_eV": ["O bonded to 2 H and Hf, 0.0 Å deep: 537.98", "O bonded to H and Hf, 0.3 Å deep: 535.97", "O bonded to H and 2 Hf, 1.0 Å deep: 536.33", "O bonded to 3 Hf, 1.7 Å deep: 534.41", "O bonded to 4 Hf, 3.0 Å deep: 535.10", "O bonded to 3 Hf, 2.3 Å deep: 534.28"], "structure": {"about": "In Å, with z along the outward normal. The atoms with lines are numbered, and the rest of the species and the slab's nearest atoms follow.", "cell_ang": [[11.87, 0.0, 0.0], [-4.945, 11.033, 0.0], [0.0, 0.0, 24.0]], "atoms": ["Zn1 0.00 0.00 0.00", "C2 -0.66 -1.35 1.26", "C3 -2.07 -1.86 0.94", "O4 -0.98 1.65 -0.39", "O5 1.79 0.56 -0.62", "O6 -0.13 -0.33 -2.24", "H -2.07 -2.54 0.07", "H -2.49 -2.46 1.76", "H -2.77 -1.05 0.73", "H -0.69 -0.82 2.22", "H 0.01 -2.19 1.42", "H -0.47 2.46 -0.21", "H 2.58 0.23 -0.19", "Hf 1.81 0.27 -2.73", "Hf -1.50 -1.92 -2.39", "Hf -1.37 1.55 -2.48", "H 0.55 -2.48 -0.62", "H -4.01 -3.60 -0.12", "O -2.60 -0.12 -1.92", "O -2.45 -3.79 -2.10", "O 0.65 2.09 -2.75", "H -0.91 -4.82 -0.40", "O 3.84 -0.12 -2.09", "O 0.12 -2.96 -1.34", "O -1.79 3.61 -2.13", "O -0.43 -2.64 -3.89", "O 2.21 -1.72 -3.32", "O -1.33 1.10 -4.55", "O -4.79 -3.62 -0.68", "O 1.40 0.20 -4.92", "H -3.30 3.74 -0.16", "O -1.27 -5.72 -0.42", "O 3.02 1.83 -3.58", "O 0.81 4.60 -1.34"]}, "run_times": ["the ground state of a slab in VASP, in PBEsol and then r²SCAN and then HSE06, with its answer to a field (151 atoms): 3,510 s on 16 vCPUs (AMD EPYC).", "a core hole of a slab in VASP, in PBEsol and then r²SCAN and then HSE06, 6 runs (151 atoms): 1,945 to 2,977 s each on 16 vCPUs (AMD EPYC, Intel Xeon)."]}